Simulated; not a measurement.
{"property": "migration barrier of a dopant or an impurity", "host": "Al2O3", "host_structure": "θ-phase", "guest": "Cr", "defect": "interstitial Cr", "charge": 3, "unpaired_electrons": 3, "choice_of_charge": "A rough first look in r²SCAN tried the charges +3, +2, +1 and 0. This one was taken as the lowest of those over part of the gap. It needn't be the stable one at a given Fermi level.", "definition": "The highest point of the lowest path that was found on which the guest can travel without end in at least one direction, counted from the defect's lowest form (a form is a relaxed local minimum), at a fixed charge and spin. As for diffusion in equilibrium, the path needn't pass through that form, though a guest that starts there has to get out of it first. The guest may take a host atom's site while that atom stays beside it (within 3.3 Å for the lowest form, unless the path has a lower one, and about 4.7 Å on the way, or 0.3 Å more in the larger cell). It leaves out the energy to form the defect, and any trapping at others.", "method": "Plane-wave PAW DFT in our DFT code, on the host's r²SCAN lattice, with the supercell fixed and all atoms free. Forms were relaxed from many starts and joined by climbing-image elastic bands, in r²SCAN at 420 eV, in 100 sites with one mean-value k-point. The search then went on from its low forms and hops in 240 sites with the Γ point. In all it took 243 relaxations and 225 bands in r²SCAN. r²SCAN's barrier is from single points on the deciding structures, at 520 eV with one mean-value k-point. HSE06's adds to each of those the change from r²SCAN to HSE06 in the 100-site cell, where both relaxed the forms and the bands. HSE06 had no search of its own. The number of unpaired electrons was held, and a path on which it changes could be lower. A charged cell has a uniform background, and no correction, which would nearly cancel in a barrier. There is no zero-point, thermal, spin–orbit or added dispersion term.", "known_errors": "Against measured barriers of interstitials, r²SCAN missed 13 in covalent semiconductors, mostly silicon, by 0.11 eV on average (at worst 0.75 too low); 5 of H, Li and He in TiO₂, SnO₂ and In₂O₃ by 0.42 eV on average (at worst 1.15 too low); and 10 loosely measured ones, most in nitrides, by 0.43 eV on average (at worst 1.15 too low). HSE06 did about as well. None was of a halogen or in HfO₂, ZrO₂ or Al₂O₃, and a measured barrier can include trapping or be along a harder direction. The search can miss a lower form or path. A second one, with other random starts and twice the effort, moved 3 of 97 barriers by over 0.1 eV. VASP, on the same structures, came within 0.02 eV of 18 r²SCAN barriers of closed-shell defects in hosts with a gap, on average, and 0.11 at worst.", "doubts": ["Some of these results are doubtful; see the notes after them."], "migration_barrier_eV": {"r2SCAN": 1.59, "HSE06": 1.67}, "r2SCAN_barrier_is_for_travel": "along [0 1 0]", "directions": {"about": "These are r²SCAN's as relaxed, and those by extent count from form A. Directions and planes are in the conventional cell, and stand for their equivalents, which together may span more dimensions than one path does. All but the lowest had a lighter search, and so are upper bounds.", "r2SCAN_barriers_by_extent_of_travel_eV": {"along [0 1 0]": 1.59, "in all three dimensions": 2.16}}, "path": {"about": "Structures and energies here are r²SCAN's as relaxed, before the final single points, and energies count from form A. A letter stands for all of a form's copies by symmetry, and a hop may be taken either way. Up to five of the lowest forms are listed, with those on the path. Other atoms than those named may lie well off their sites.", "forms": {"A": {"r2SCAN_energy_eV": 0.0, "is": "Cr between the sites. Nearest to the guest are 6 O at 1.95 to 1.96 Å."}, "B": {"r2SCAN_energy_eV": 0.17, "is": "Cr on a site of Al, with a displaced Al atom 2.7 Å from it. Nearest to the guest are 6 O at 1.92 to 2.12 Å."}, "C": {"r2SCAN_energy_eV": 0.18, "is": "Cr on a site of Al, with a displaced Al atom 2.8 Å from it. Nearest to the guest are 6 O at 1.93 to 2.18 Å."}, "D": {"r2SCAN_energy_eV": 0.34, "is": "Cr on a site of Al, with a displaced Al atom 2.8 Å from it. Nearest to the guest are 6 O at 1.93 to 2.08 Å."}, "E": {"r2SCAN_energy_eV": 0.37, "is": "Cr between the sites. Nearest to the guest are 6 O at 1.91 to 2.13 Å."}, "F": {"r2SCAN_energy_eV": 0.71, "is": "Cr 0.8 Å from a site of Al, with a displaced Al atom 2.5 Å from it. Nearest to the guest are 6 O at 1.81 to 2.21 Å."}, "G": {"r2SCAN_energy_eV": 0.73, "is": "Cr 0.9 Å from a site of Al, with a displaced Al atom 2.5 Å from it. Nearest to the guest are 2 O at 1.80 to 1.88 Å and 4 O at 2.08 to 2.16 Å."}}, "hops": [{"hop": 1, "between": ["E", "G"], "largest_moves": "Cr by 1.4 Å and Al by 1.3 Å", "r2SCAN_energies_along_it_eV": [0.37, 0.53, 0.71, 0.7, 0.88, 0.99, 1.59, 0.73], "is_the_highest": true, "its_moments_or_occupations_change_on_the_way": true}, {"hop": 2, "between": ["G", "F"], "largest_moves": "Al by 0.7 Å", "r2SCAN_energies_along_it_eV": [0.73, 0.75, 0.81, 0.79, 0.71]}], "a_sequence_of_hops_that_repeats": [1, 2, 2, 1], "at_the_highest_saddle": "Nearest to the guest are 4 O at 1.76 to 2.06 Å.", "r2SCAN_top_of_the_lowest_path_found_that_passes_through_A_as_relaxed_eV": 2.14}, "r2SCAN_as_relaxed_by_sites_in_the_supercell_eV": {"100": 1.19, "240": 1.59, "100, for the larger cell's form and saddle": 1.12}, "structures": {"about": "The cells are the host's r²SCAN ones. The atoms are those within 4.5 Å of the guest, in Å from it, as r²SCAN relaxed them. The saddle needn't lie beside the lowest form.", "space_group": "C2/m (12)", "conventional_cell_ang": [[11.807, 0.0, 0.0], [0.0, 2.909, 0.0], [-1.365, 0.0, 5.451]], "supercell_ang": [[2.729, 8.728, -10.903], [2.729, -8.728, -10.903], [-13.171, 0.0, 5.451]], "lowest_form": ["Cr 0.00 0.00 0.00", "O 0.31 -1.36 -1.36", "O -0.31 1.36 1.36", "O -0.31 -1.36 1.36", "O 0.31 1.36 -1.36", "O -1.95 0.00 -0.20", "O 1.95 0.00 0.20", "Al 0.42 0.00 -2.59", "Al -0.42 0.00 2.59", "Al 2.24 -1.51 -0.97", "Al -2.24 -1.51 0.97", "Al -2.24 1.51 0.97", "Al 2.24 1.51 -0.97", "O -2.33 0.00 2.23", "O 2.33 0.00 -2.23", "Al -0.71 -2.84 -1.64", "Al 0.71 -2.84 1.64", "Al -0.71 2.84 -1.64", "Al 0.71 2.84 1.64", "O -1.95 -2.86 -0.36", "O -1.95 2.86 -0.36", "O 1.95 -2.86 0.36", "O 1.95 2.86 0.36", "O -1.07 0.00 -3.45", "O 1.07 0.00 3.45", "Al -3.75 0.00 -1.03", "Al 3.75 0.00 1.03", "O -3.98 -1.45 0.38", "O -3.98 1.45 0.38", "O 3.98 -1.45 -0.38", "O 3.98 1.45 -0.38", "O -3.46 -1.46 -2.13", "O -3.46 1.46 -2.13", "O 3.46 -1.46 2.13", "O 3.46 1.46 2.13", "O 2.43 -2.90 -2.14", "O -2.43 -2.90 2.14", "O -2.43 2.90 2.14", "O 2.43 2.90 -2.14", "O 1.12 -1.33 -4.02", "O -1.12 -1.33 4.02", "O 1.12 1.33 -4.02", "O -1.12 1.33 4.02"], "highest_saddle": ["Cr 0.00 0.00 0.00", "O -0.69 0.61 1.50", "O 0.50 0.49 -1.74", "O 1.73 -0.83 0.18", "O -1.86 -0.76 -0.44", "Al 2.20 0.68 -1.11", "O 1.76 1.85 0.24", "Al 0.87 -2.43 0.04", "O -0.46 -2.26 1.26", "Al -2.49 0.64 0.82", "O -2.01 1.98 -0.42", "O 0.50 -2.33 -1.67", "Al -0.70 -0.90 2.79", "Al 0.69 -0.95 -2.94", "O 1.16 -0.89 2.96", "Al -2.42 -0.88 -2.17", "Al -2.31 -2.36 0.73", "O -2.53 -0.92 2.06", "Al 0.79 3.34 0.06", "Al -0.68 2.06 2.75", "Al 0.69 2.07 -2.90", "O 2.78 -0.77 -2.29", "O -1.12 -0.91 -3.40", "O -0.50 3.43 1.33", "O 1.17 2.02 2.98", "Al 3.58 -0.95 0.83", "Al -2.42 2.02 -2.14", "O 0.35 3.42 -1.65", "O -2.55 2.06 2.09", "Al 2.09 0.57 3.29", "O 2.49 1.94 -2.37", "O 3.89 0.54 -0.42", "O 3.41 0.54 2.06", "O -1.00 0.57 3.88", "O -1.13 1.98 -3.40", "O -3.36 0.56 -2.42", "Al 3.60 2.06 0.80", "Al -2.32 3.50 0.70", "O 1.76 -3.86 0.36", "O -4.22 0.56 0.36", "O -1.98 -3.77 -0.44", "O 0.87 0.53 -4.17"]}, "notes_on_the_results": {"doubts": ["r²SCAN's barrier changed by +0.47 eV from the smaller supercell to the larger, so it may not be converged in the cell's size.", "In r²SCAN a form with the displaced host atom further from the guest, or the host further rearranged, lies up to 0.2 eV below the lowest compact form. It isn't the zero here, so the barrier may be too low by that much, or the defect may break up before it travels."]}, "warnings_in_any_run_including_those_set_aside": {"cutoff_below_recommended": "The cutoff of 420 eV is below the recommended 500 eV.", "changed_orbitals": "An atom's p, d or f electrons moved to other orbitals or atoms between two SCF runs.", "changed_spin": "The magnetic moment of an atom or the cell changed by 0.2 Bohr magnetons between two SCF runs.", "neb_electronic_states": "The barrier may be based on energies from two different electronic states.", "band_order_not_read": "Two electronic states cross at the path's highest point.", "neb_end_point": "The first end point is at least 0.444 eV higher than another geometry on the same side of the energy maximum, so the barrier from this end point is underestimated.", "barrier_in_doubt": "The path is highest at an end point, so it has no barrier, to the accuracy of force_tolerance."}, "run_times": ["a first look at one charge, with several r²SCAN relaxations side by side, in our DFT code (101 atoms): 378 s on 16 vCPUs (AMD EPYC).", "a stretch of the search, which is many r²SCAN relaxations and elastic bands, in our DFT code, 7 runs (101 to 241 atoms): 2,474 to 6,898 s each on 16 vCPUs (AMD EPYC).", "r²SCAN single point, in our DFT code, 4 runs (101 atoms): 13 to 26 s each on 16 vCPUs (AMD EPYC).", "r²SCAN single point, at the higher cutoff and on the finer mesh, in our DFT code, 6 runs (241 atoms): 58 to 117 s each on 16 vCPUs (AMD EPYC, Intel Xeon).", "relaxations in r²SCAN and then in HSE06, in our DFT code, 3 runs (101 atoms): 124 to 154 s each on 16 vCPUs (AMD EPYC).", "elastic bands in r²SCAN and then in HSE06, with their ends' relaxations, in our DFT code, 3 runs (101 atoms): 949 to 1,410 s each on 16 vCPUs (AMD EPYC).", "HSE06 single point, in our DFT code (101 atoms): 63 s on 16 vCPUs (AMD EPYC)."]}